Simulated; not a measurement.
{"formula": "SrBr2", "space_group": "Pnma", "property": "Seebeck coefficient against doping and temperature", "of": {"carriers": "holes"}, "method": {"name": "Boltzmann equation at a constant relaxation time, on HSE06's bands with spin–orbit coupling, as our own script fitted them to its levels and r²SCAN's", "program": "The DFT code and BoltzTraP2 26.3.1", "known_error": "In our only tests with gaps over 1 eV in r²SCAN, on three oxides and TiCoSb, whose gaps reach 2.2 eV, it fell short of all 14 measured coefficients, typically by a third. Our checks add no k-points between the lines that a note describes, so a value can occasionally be off by several times what they show, above all where many bands cross near an edge, as in a supercell."}, "notes": ["Each mass is that of one parabolic band with as many holes and the same conductivity or Seebeck coefficient.", "The values without an axis are for grains of all orientations side by side.", "While one sign of carrier conducts, the coefficient depends on how the relaxation time changes with energy, and not on its length. The second set of values has scattering in proportion to the density of states, which in doped crystals missed measurements by more, nearly always falling short, and sometimes had the wrong sign.", "Doping only moves the Fermi level in the static crystal's bands, which is crude at 10²¹ per cm³. Phonon drag and polarons are left out, and whether the crystal can be so doped or so heated isn't calculated.", "The remaining notes are on the crystal's structure and ground state.", "A real form can lie above another if it is made at high pressure or temperature. DFT can also misrank two forms, as r²SCAN puts rutile above anatase, and hcp Co above bcc.", "The gap of a halide in r²SCAN+rVV10 is typically 25 to 35% too narrow, by our tests."], "caution": "Some of these results are doubtful; see the notes after them.", "structure": {"cell": {"a": 11.279, "b": 4.675, "c": 7.753}, "sites": [["Sr", "4c", 0.1684, 0.25, 0.1377], ["Br", "4c", 0.3781, 0.25, 0.8833], ["Br", "4c", 0.3905, 0.25, 0.3817]], "relaxed_in": "r²SCAN+rVV10", "starting_structure": "a calculated one from the Materials Project"}, "values": {"net_doping_per_cm3": [1e+18, 1e+19, 1e+20, 1e+21], "seebeck_coefficient_microvolt_per_K": {"300 K": [626, 430, 250, 107], "600 K": [742, 544, 348, 162], "900 K": [789, 591, 393, 199]}, "seebeck_coefficient_with_scattering_by_density_of_states_microvolt_per_K": {"300 K": [503, 307, 130, 37], "600 K": [640, 442, 249, 89], "900 K": [712, 514, 318, 136]}, "seebeck_coefficient_by_axis_microvolt_per_K": {"a": {"300 K": [606, 410, 233, 104], "600 K": [739, 541, 346, 168], "900 K": [790, 592, 395, 202]}, "b": {"300 K": [639, 442, 260, 112], "600 K": [752, 554, 358, 172], "900 K": [792, 594, 396, 200]}, "c": {"300 K": [632, 436, 256, 106], "600 K": [736, 538, 342, 152], "900 K": [786, 588, 390, 197]}}, "conductivity_over_relaxation_time_1e18_per_ohm_m_s": {"300 K": [0.013, 0.13, 1.2, 9.8], "600 K": [0.0089, 0.089, 0.87, 7.4], "900 K": [0.0065, 0.065, 0.64, 5.7]}, "conductivity_over_relaxation_time_by_axis_1e18_per_ohm_m_s": {"a": {"300 K": [0.012, 0.12, 1.1, 7.6], "600 K": [0.0074, 0.074, 0.72, 6.0], "900 K": [0.0054, 0.054, 0.53, 4.8]}, "b": {"300 K": [0.011, 0.11, 1.0, 8.6], "600 K": [0.0079, 0.079, 0.78, 6.9], "900 K": [0.006, 0.06, 0.59, 5.4]}, "c": {"300 K": [0.017, 0.17, 1.6, 13], "600 K": [0.011, 0.11, 1.1, 9.4], "900 K": [0.0081, 0.081, 0.79, 7.0]}}, "fermi_level_below_the_valence_band_top_eV": {"300 K": [-0.11, -0.05, 0.01, 0.1], "600 K": [-0.31, -0.19, -0.07, 0.07], "900 K": [-0.53, -0.36, -0.18, 0.02]}, "conductivity_mass_in_electron_masses": {"300 K": [2.1, 2.2, 2.3, 2.9], "600 K": [3.2, 3.2, 3.2, 3.8], "900 K": [4.4, 4.4, 4.4, 4.9]}, "seebeck_mass_in_electron_masses": {"300 K": [2.8, 2.8, 3.2, 3.9], "600 K": [3.4, 3.4, 3.4, 3.4], "900 K": [3.3, 3.3, 3.3, 3.2]}, "highest_power_factor_over_relaxation_time_1e10_W_per_m_K2_s": {"300 K": 12, "600 K": 20, "900 K": 23}, "doping_at_that_power_factor_per_cm3": {"300 K": 6e+20, "600 K": 8e+20, "900 K": 1e+21}, "seebeck_coefficient_at_that_power_factor_microvolt_per_K": {"300 K": 134, "600 K": 177, "900 K": 199}, "gap_of_these_bands_eV": 5.61}, "ground_state": {"method": "r²SCAN+rVV10", "program": "dft", "energy_above_hull_meV_per_atom": 12, "magnetic_order": "none"}, "notes_on_the_results": {"notes": ["The bands are r²SCAN's, corrected by a fit to HSE06's own levels at 38 k-points. Near the edges the fit misses a point that is left out of it by about 8 meV, on average.", "The bands have a gap of 5.61 eV, against a gap of 5.13 eV in r²SCAN with spin–orbit coupling.", "Within 0.3 eV of their top, the valence bands have maxima at Γ (one valley), at the zone-boundary point k = (0, 0, 0.5) (one valley, 0.09 eV lower), at the zone-boundary point k = (0, 0.5, 0) (one valley, 0.19 eV lower) and at Γ (one valley, 0.20 eV lower). Here k is in the reciprocal axes of the conventional cell. Valleys with a barrier of under 15 meV between them count as one. Where two bands cross, the interpolation can make the crossing look like a valley.", "The sums count the calculated bands' states within 1.2 eV of the band edges, with BoltzTraP2's limit on the Fermi function's argument (fd._FD_XMAX) set to 60. For the second set, our script finds the mean squared velocity at each energy in bins of 0.005 meV, on up to eight randomly shifted k-meshes.", "BoltzTraP2 interpolated the bands from 212 k-points that symmetry leaves distinct, and misses further points near the edges by about 2 meV. The crystal's lattice planes lie up to 11.3 Å apart, so each k-point near a band edge was put on a line of 12 across the zone, at right angles to those planes. As a check, the sums were repeated with lines of half as many, and with a Fourier series that is smoother from one line to the next, each time with other random shifts. That changes the given tables of Seebeck coefficients and conductivities by 3% or less, with a coefficient's size taken as at least 86 μV/K and at most 500.", "The highest power factor is sought among the dopings of 10¹⁷ to 10²¹ per cm³ that give the coefficient the carriers' own sign, and leave the Fermi level within 0.5 eV of the gap. At 900 K it is still rising at one of those limits.", "The remaining notes are on the crystal's structure and ground state.", "The crystal lies 12 meV per atom above another structure of this formula, a measured one (COD 1535424) in space group P4/n."]}, "run_times": {"this_property": ["r²SCAN single point, 2 runs (12 atoms): 7 s (30 k-points) and 11 s (96 k-points) on 4 vCPUs (AMD EPYC).", "r²SCAN single point with band energies (12 atoms, 30 k-points, bands at 62 k-points): 11 s on 16 vCPUs (AMD EPYC).", "r²SCAN single point with band energies (12 atoms, 30 k-points, bands at 10 k-points): 11 s on 4 vCPUs (AMD EPYC).", "r²SCAN+SOC single point with band energies, 5 runs (12 atoms, 30 k-points): from 8 s (bands at 8 k-points) to 25 s (bands at 26 k-points) on 16 vCPUs, summing to 74 s.", "Gaussian-process model of a hybrid's correction to the bands, 3 runs: 1 to 2 s each on 4 vCPUs (AMD EPYC), summing to 4 s.", "HSE06+SOC single point with band energies, 2 runs (12 atoms, 18 k-points, light settings): 1.7 min (bands at 12 k-points) and 4.4 min (bands at 18 k-points) on 16 vCPUs.", "r²SCAN+SOC single point with band energies, 2 runs (12 atoms, 30 k-points, bands at 69 k-points): 58 to 67 s each on 16 vCPUs (Intel Xeon).", "BoltzTraP2, band interpolation and Boltzmann transport, 3 runs (12 atoms, 18 bands): from 15 s (212 irreducible k-points) to 19 s (150 irreducible k-points) on 4 vCPUs (AMD EPYC), summing to 52 s.", "BoltzTraP2, band interpolation and search for valleys (12 atoms, 18 bands, 80 irreducible k-points): 3 s on 4 vCPUs (AMD EPYC).", "Together these used 2.7 vCPU-hours."]}}